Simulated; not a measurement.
{"formula": "CuMg7O8", "space_group": "P4/mmm", "property": "magnetocrystalline anisotropy and orbital moments", "method": {"name": "r²SCAN with spin–orbit coupling, by second variation with a local stand-in for r²SCAN's exchange–correlation kernel in the spins' response", "program": "dft", "known_error": "On 20 ferromagnetic metals in our tests, given their measured structures and orders, it had the measured easy direction for 15 and the anisotropy constant within a factor of two for 10, but another order can reverse its sign."}, "notes": ["These values belong to the calculated collinear order, which may well not be the real one, and another order would have others.", "The finest k-mesh has 3,240 points, with 90 empty bands and a smearing of 0.1 eV.", "An element's sites are numbered as they come in the structure.", "The remaining notes are on the crystal's structure and ground state.", "Without a U, r²SCAN can turn an insulating oxide or halide with moments into a metal.", "r²SCAN can give a metal moments that are too large, or that the real one lacks, and can choose the wrong order."], "caution": "The crystal's structure or ground state is in some doubt; see the notes after the results.", "values": {"anisotropy_constant_MJ_per_m3": null}, "structure": {"cell": {"a": 4.211, "c": 8.381}, "sites": [["Cu", "1a", 0, 0, 0], ["Mg", "1b", 0, 0, 0.5], ["Mg", "1c", 0.5, 0.5, 0], ["Mg", "1d", 0.5, 0.5, 0.5], ["Mg", "4i", 0, 0.5, 0.248], ["O", "2e", 0, 0.5, 0.5], ["O", "2f", 0, 0.5, 0], ["O", "2g", 0, 0, 0.2507], ["O", "2h", 0.5, 0.5, 0.2492]], "relaxed_in": "r²SCAN", "starting_structure": "a calculated one, made by putting other elements into a structure from the Materials Project or the Crystallography Open Database and relaxing it with the learned potential PET-OMat"}, "ground_state": {"method": "r²SCAN", "program": "dft", "energy_above_hull_meV_per_atom": 23, "magnetic_order": "ferromagnetic", "kind_of_order_is_decided_in_this_method": false}, "notes_on_the_results": {"notes": ["None of the figures below is given as a value, since it is an oxide or a halide that comes out as a metal, which is often false and then spoils the anisotropy.", "Spin–orbit coupling is added to the collinear state by second variation. In r²SCAN the spin moments within atomic spheres are Cu 0.61, O2 0.10, O3 0.07 μB. The net spin moment gives μ₀M = 0.07 T.", "The easy axis comes out as c. Spins at right angles to it, along a, cost 0.122 meV per magnetic atom more, so K = 0.131 MJ/m³, to within about 0.004 from the k-points and their smearing.", "Orbital moments within atomic spheres, in second variation, with the spins along c and then along a, and positive where parallel to the atom's spin: Cu 0.043 and 0.059; O2 −0.002 and −0.001 μB.", "The remaining notes are on the crystal's structure and ground state.", "The magnetic order is undecided, since the lowest states are too close to rank with confidence.", "The Cu ions lie on a symmetry axis and, by a rough count from the net moment, may have their d level partly filled, and no run started from a Jahn–Teller distortion that alternates from ion to ion. So r²SCAN could have missed a gap that needs such a distortion, or an order of the orbitals or charges.", "The ground state's Fermi level lies about 1.2 eV below a gap of about 1.9 eV, with 1 hole between them for every 16 atoms."]}, "run_times": {"this_property": ["r²SCAN single point with force-theorem magnetic anisotropy, 2 runs (16 atoms, 405 k-points, spin-polarised): 23 s and 2.6 min (3,240-point k-mesh for the non-self-consistent bands) on 16 vCPUs (AMD EPYC).", "pymatgen, Ewald sums of magnetic dipoles: 1 s on 4 vCPUs (AMD EPYC).", "Together these used 48 vCPU-minutes."]}}